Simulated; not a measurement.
{"formula": "SrZrSi2O7", "space_group": "P2_1/c", "property": "band gap under pressure", "method": {"name": "r²SCAN, from cells of slightly less and more volume with the shape and atoms relaxed, at 0 K", "program": "dft", "known_error": "In our tests of r²SCAN on nine mostly stiff crystals without moments, the gap's dE/d ln V was on average 1.0 eV from the measured one and its dE/dP 7 meV per GPa, though a soft crystal's error per GPa can be many times that."}, "notes": ["The remaining notes are on the crystal's structure and ground state.", "The gap in r²SCAN is typically 20 to 30% too narrow, by our tests."], "structure": {"cell": {"a": 7.782, "b": 8.085, "c": 10.087, "beta": 111.87}, "sites": [["Sr", "4e", 0.2168, 0.0181, 0.2052], ["Zr", "4e", 0.2437, 0.0112, 0.7543], ["Si", "4e", 0.1754, 0.7139, 0.9599], ["Si", "4e", 0.4353, 0.2477, 0.5421], ["O", "4e", 0.0251, 0.5921, 0.8498], ["O", "4e", 0.1317, 0.5944, 0.406], ["O", "4e", 0.196, 0.7053, 0.1251], ["O", "4e", 0.3103, 0.2301, 0.8752], ["O", "4e", 0.3285, 0.1345, 0.6176], ["O", "4e", 0.3678, 0.6553, 0.9384], ["O", "4e", 0.4884, 0.079, 0.1296]], "relaxed_in": "r²SCAN", "starting_structure": "a measured one from the Crystallography Open Database"}, "values": {"gap_slope_with_pressure_meV_per_GPa": 30.4, "gap_slope_with_log_volume_eV": -3.24, "least_direct_gap_slope_with_log_volume_eV": -3.18, "hydrostatic_bulk_modulus_GPa": 107}, "ground_state": {"method": "r²SCAN", "program": "dft", "energy_above_hull_meV_per_atom": 9, "band_gap_eV": 5.53, "magnetic_order": "none"}, "notes_on_the_results": {"notes": ["With 2% less and more volume (steps of 0.02 in ln V), and the shape and atoms relaxed, the pressure changes by +2.23 and −2.03 GPa, which is a bulk modulus of 107 GPa. Each 1% of volume changes a by 0.28%, b by 0.48% and c by 0.21%, and the angles too.", "The r²SCAN gap changes by +64 meV when squeezed and by −65 meV when stretched, so dE/d ln V is −3.24 eV and dE/dP is 30.4 meV per GPa.", "The least direct gap changes by +63 meV when squeezed and by −64 meV when stretched, so its dE/d ln V is −3.18 eV and its dE/dP is 29.8 meV per GPa."]}, "run_times": {"this_property": ["r²SCAN relaxation in a fixed cell, 7 runs (44 atoms, 72 k-points): from 44 s (4 steps) to 91 s (6 steps) on 16 vCPUs (AMD EPYC), summing to 7.3 min.", "r²SCAN single point with band energies, 3 runs (44 atoms, bands at 43 k-points): from 20 s (3×3×3 k-mesh) to 35 s (20 k-points) on 16 vCPUs (AMD EPYC), summing to 89 s.", "Together these used 2.3 vCPU-hours."]}}